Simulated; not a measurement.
{"series": "Ions by the loss of Cl from TaCl5L (L neutral), in the gas", "what_changes": "the ligand L", "about": "These values are gathered from the members' own records, and the series may have further members that aren't given here. A pair of members is compared in the methods that have both. The methods disagree on it if two put it in opposite orders, each by more than any stated margin, and it's otherwise too close to tell if one is within that margin. Signs are counted likewise. A percentage is null where the mean size is within the margin. Agreement between methods doesn't show that they're right.", "quantities": [{"quantity": "the threshold at 0 K of dissociative attachment, with the electron on what is lost, in eV"}, {"quantity": "the threshold at 0 K of dissociative ionisation, in eV", "methods_and_checks": ["A threshold is the least energy that an electron has to bring for the parts at rest, with no barrier or resonance calculated, and a negative one means that the step gives out energy. Single points in PySCF, in a triple-zeta basis with diffuse functions (quadruple zeta for CCSD(T)), on ωB97X-D3(BJ) structures, with a shared spin–orbit shift and, unless the value is vertical, zero-point energy. A member may never have been made. Each ion has the lowest form that any start reached. Other isomers weren't searched for, and may lie lower. The check that follows covers only the members that are marked as within it. On 16 measured thresholds of dissociative ionisation (of halomethanes, three hydrides and three carbonyls), ωB97M-V is off by a mean of 0.25 eV (2.1%), which passes the limit of 3% that was set beforehand, as do its trends."], "members": [{"member": "e⁻ + TaCl5(C2H4) → TaCl4(C2H4)⁺ + Cl + 2 e⁻ (L = C2H4, ethylene)", "ωB97M-V": 10.61, "PBE0-D3(BJ)": 10.55, "r²SCAN-D4": 10.59, "B2GP-PLYP-D3(BJ)": 10.57}, {"member": "e⁻ + TaCl5(CO) → TaCl4(CO)⁺ + Cl + 2 e⁻ (L = CO, carbonyl)", "ωB97M-V": 10.76, "PBE0-D3(BJ)": 10.75, "r²SCAN-D4": 10.79, "B2GP-PLYP-D3(BJ)": 10.73}, {"member": "e⁻ + TaCl5(PH3) → TaCl4(PH3)⁺ + Cl + 2 e⁻ (L = PH3, phosphine)", "ωB97M-V": 10.49, "PBE0-D3(BJ)": 10.43, "r²SCAN-D4": 10.46, "B2GP-PLYP-D3(BJ)": 10.45, "CCSD(T)": 10.46}, {"member": "e⁻ + TaCl5(PMe3) → TaCl4(PMe3)⁺ + Cl + 2 e⁻ (L = PMe3, trimethylphosphine)", "ωB97M-V": 10.18, "PBE0-D3(BJ)": 10.09, "r²SCAN-D4": 10.12, "B2GP-PLYP-D3(BJ)": 10.14}, {"member": "e⁻ + TaCl5(AsH3) → TaCl4(AsH3)⁺ + Cl + 2 e⁻ (L = AsH3, arsine)", "ωB97M-V": 10.51, "PBE0-D3(BJ)": 10.45, "r²SCAN-D4": 10.48, "B2GP-PLYP-D3(BJ)": 10.48, "CCSD(T)": 10.47}, {"member": "e⁻ + TaCl5(NH3) → TaCl4(NH3)⁺ + Cl + 2 e⁻ (L = NH3, ammine)", "ωB97M-V": 10.46, "PBE0-D3(BJ)": 10.41, "r²SCAN-D4": 10.44, "B2GP-PLYP-D3(BJ)": 10.43, "CCSD(T)": 10.44}, {"member": "e⁻ + TaCl5(NHMe2) → TaCl4(NHMe2)⁺ + Cl + 2 e⁻ (L = NHMe2, dimethylamine)", "ωB97M-V": 10.28, "PBE0-D3(BJ)": 10.21, "r²SCAN-D4": 10.25, "B2GP-PLYP-D3(BJ)": 10.23}, {"member": "e⁻ + TaCl5(NMe3) → TaCl4(NMe3)⁺ + Cl + 2 e⁻ (L = NMe3, trimethylamine)", "ωB97M-V": 10.05, "PBE0-D3(BJ)": 9.98, "r²SCAN-D4": 10.03, "B2GP-PLYP-D3(BJ)": 10.0}, {"member": "e⁻ + TaCl5(py) → TaCl4(py)⁺ + Cl + 2 e⁻ (L = py, pyridine)", "ωB97M-V": 10.18, "PBE0-D3(BJ)": 10.1, "r²SCAN-D4": 10.15, "B2GP-PLYP-D3(BJ)": 10.14}, {"member": "e⁻ + TaCl5(NCMe) → TaCl4(NCMe)⁺ + Cl + 2 e⁻ (L = NCMe, acetonitrile)", "ωB97M-V": 10.04, "PBE0-D3(BJ)": 9.99, "r²SCAN-D4": 10.03, "B2GP-PLYP-D3(BJ)": 10.03}, {"member": "e⁻ + TaCl5(OH2) → TaCl4(OH2)⁺ + Cl + 2 e⁻ (L = OH2, aqua)", "ωB97M-V": 10.49, "PBE0-D3(BJ)": 10.44, "r²SCAN-D4": 10.49, "B2GP-PLYP-D3(BJ)": 10.45, "CCSD(T)": 10.47}, {"member": "e⁻ + TaCl5(thf) → TaCl4(thf)⁺ + Cl + 2 e⁻ (L = thf, tetrahydrofuran)", "ωB97M-V": 10.15, "PBE0-D3(BJ)": 10.09, "r²SCAN-D4": 10.12, "B2GP-PLYP-D3(BJ)": 10.11}, {"member": "e⁻ + TaCl5(SMe2) → TaCl4(SMe2)⁺ + Cl + 2 e⁻ (L = SMe2, dimethyl sulfide)", "ωB97M-V": 10.27, "PBE0-D3(BJ)": 10.18, "r²SCAN-D4": 10.22, "B2GP-PLYP-D3(BJ)": 10.22}], "agreement": {"margin": 0.05, "all methods": {"on_each_member's_sign": {"agree": 13, "disagree": 0}, "on_each_pair's_order": {"agree": 67, "disagree": 0, "too_close_to_tell": 11}}, "PBE0-D3(BJ) against ωB97M-V": {"on_each_member's_sign": {"agree": 13, "disagree": 0}, "on_each_pair's_order": {"agree": 67, "disagree": 0, "too_close_to_tell": 11}, "mean_difference": -0.0615, "mean_absolute_difference_as_percent_of_the_mean_size": 0.6, "mean_absolute_difference_in_changes_between_members_as_percent_of_their_mean_size": 8.5}, "r²SCAN-D4 against ωB97M-V": {"on_each_member's_sign": {"agree": 13, "disagree": 0}, "on_each_pair's_order": {"agree": 67, "disagree": 0, "too_close_to_tell": 11}, "mean_difference": -0.0231, "mean_absolute_difference_as_percent_of_the_mean_size": 0.3, "mean_absolute_difference_in_changes_between_members_as_percent_of_their_mean_size": 9.0}, "B2GP-PLYP-D3(BJ) against ωB97M-V": {"on_each_member's_sign": {"agree": 13, "disagree": 0}, "on_each_pair's_order": {"agree": 67, "disagree": 0, "too_close_to_tell": 11}, "mean_difference": -0.0377, "mean_absolute_difference_as_percent_of_the_mean_size": 0.4, "mean_absolute_difference_in_changes_between_members_as_percent_of_their_mean_size": 4.4}, "CCSD(T) against ωB97M-V": {"on_each_member's_sign": {"agree": 4, "disagree": 0}, "on_each_pair's_order": {"agree": 0, "disagree": 0, "too_close_to_tell": 6}, "mean_difference": -0.0275, "mean_absolute_difference_as_percent_of_the_mean_size": 0.3, "mean_absolute_difference_in_changes_between_members_as_percent_of_their_mean_size": null}}}, {"quantity": "the threshold at 0 K of dissociative attachment, with the electron on what remains, in eV"}]}